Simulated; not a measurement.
{"formula": "MgMnZrS4", "space_group": "Imma", "property": "infrared spectrum", "method": {"name": "r²SCAN+U (U = 1.7 eV on Mn), from the harmonic vibrations at Γ and the Born charges, with those charges from Berry phases, and with the electronic permittivity in PBEsol+U (U = 3.9 eV on Mn)", "program": "dft", "known_error": "In our tests of r²SCAN on 200 measured infrared and Raman lines of 41 crystals, half of the frequencies were within 1.6% and nine in ten within 7%, soft ones worst, but no intensity was compared with a measurement; none of those tests was on a magnet or was in r²SCAN+U."}, "notes": ["By symmetry, the optical modes are 5Ag + 2B1g + 4B2g + 4B3g, seen in Raman spectra alone; 8B1u + 6B2u + 6B3u, seen in infrared spectra alone; and 4Au, seen in neither.", "Only a few kinds of bond are examined in naming a mode's motion, so it may also stretch others.", "The lines are at their harmonic, transverse frequencies. Stability away from Γ wasn't calculated. Intensities are areas, averaged over directions and for a mole of the formula as it's written. A relative one has the largest as 100, and is null where symmetry forbids the line. Brackets give the direction of the field that is absorbed. Only the main shares of the kinetic energy are given.", "The remaining notes are on the crystal's structure and ground state.", "r²SCAN can choose the wrong magnetic order, or give one to a crystal that really has none."], "caution": "The crystal's structure or ground state is in some doubt; see the notes after the results.", "values": {"infrared_active_lines": 20, "strongest_line_cm-1": 171, "its_intensity_km_per_mol": 1263, "total_intensity_km_per_mol": 4461, "highest_polar_longitudinal_frequency_cm-1": 390, "lines": [{"frequency_cm-1": 60, "symmetry": "Au", "relative_intensity": null, "raman_active": false, "kinetic_energy": "Zr 87%"}, {"frequency_cm-1": 60, "symmetry": "B2u (∥ b)", "relative_intensity": 8, "raman_active": false, "kinetic_energy": "Zr 57%, Mn 25%, S 16%"}, {"frequency_cm-1": 67, "symmetry": "B3u (∥ a)", "relative_intensity": 0, "raman_active": false, "kinetic_energy": "Mn 69%, S 16%, Zr 15%"}, {"frequency_cm-1": 84, "symmetry": "B2u (∥ b)", "relative_intensity": 9, "raman_active": false, "kinetic_energy": "Zr 67%, S 19%"}, {"frequency_cm-1": 86, "symmetry": "B1u (∥ c)", "relative_intensity": 0, "raman_active": false, "kinetic_energy": "Mn 66%, Zr 24%"}, {"frequency_cm-1": 88, "symmetry": "B3u (∥ a)", "relative_intensity": 2, "raman_active": false, "kinetic_energy": "Mn 39%, S 34%, Mg 21%"}, {"frequency_cm-1": 92, "symmetry": "Au", "relative_intensity": null, "raman_active": false, "kinetic_energy": "Mn 72%, S 23%"}, {"frequency_cm-1": 113, "symmetry": "B1u (∥ c)", "relative_intensity": 1, "raman_active": false, "kinetic_energy": "Mn 42%, Zr 23%, S 18%"}, {"frequency_cm-1": 137, "symmetry": "B2g", "relative_intensity": null, "raman_active": true, "kinetic_energy": "S 86%"}, {"frequency_cm-1": 144, "symmetry": "Ag", "relative_intensity": null, "raman_active": true, "kinetic_energy": "S 76%, Mg 24%"}, {"frequency_cm-1": 156, "symmetry": "B3g", "relative_intensity": null, "raman_active": true, "kinetic_energy": "S 68%, Mg 32%"}, {"frequency_cm-1": 160, "symmetry": "B3u (∥ a)", "relative_intensity": 11, "raman_active": false, "kinetic_energy": "S 68%, Mn 26%"}, {"frequency_cm-1": 168, "symmetry": "B1g", "relative_intensity": null, "raman_active": true, "kinetic_energy": "S 100%"}, {"frequency_cm-1": 171, "symmetry": "B2u (∥ b)", "relative_intensity": 100, "raman_active": false, "kinetic_energy": "S 70%", "motion": "stretches Zr–S"}, {"frequency_cm-1": 174, "symmetry": "B1u (∥ c)", "relative_intensity": 50, "raman_active": false, "kinetic_energy": "S 62%, Mn 22%"}, {"frequency_cm-1": 198, "symmetry": "B2u (∥ b)", "relative_intensity": 0, "raman_active": false, "kinetic_energy": "S 67%, Mn 29%"}, {"frequency_cm-1": 207, "symmetry": "Au", "relative_intensity": null, "raman_active": false, "kinetic_energy": "S 76%, Mn 21%"}, {"frequency_cm-1": 207, "symmetry": "B2g", "relative_intensity": null, "raman_active": true, "kinetic_energy": "Mg 52%, S 48%"}, {"frequency_cm-1": 214, "symmetry": "B3u (∥ a)", "relative_intensity": 28, "raman_active": false, "kinetic_energy": "S 56%, Mn 43%"}, {"frequency_cm-1": 216, "symmetry": "B1u (∥ c)", "relative_intensity": 1, "raman_active": false, "kinetic_energy": "Zr 41%, Mn 33%, S 23%"}, {"frequency_cm-1": 223, "symmetry": "B3g", "relative_intensity": null, "raman_active": true, "kinetic_energy": "S 87%", "motion": "stretches Zr–S"}, {"frequency_cm-1": 227, "symmetry": "Ag", "relative_intensity": null, "raman_active": true, "kinetic_energy": "S 65%, Mg 35%"}, {"frequency_cm-1": 228, "symmetry": "B1g", "relative_intensity": null, "raman_active": true, "kinetic_energy": "S 100%", "motion": "stretches Zr–S"}, {"frequency_cm-1": 240, "symmetry": "B1u (∥ c)", "relative_intensity": 23, "raman_active": false, "kinetic_energy": "S 54%, Zr 24%"}, {"frequency_cm-1": 242, "symmetry": "B2g", "relative_intensity": null, "raman_active": true, "kinetic_energy": "S 98%"}, {"frequency_cm-1": 257, "symmetry": "Au", "relative_intensity": null, "raman_active": false, "kinetic_energy": "S 91%", "motion": "stretches Zr–S"}, {"frequency_cm-1": 262, "symmetry": "B3u (∥ a)", "relative_intensity": 2, "raman_active": false, "kinetic_energy": "Mg 54%, Zr 30%"}, {"frequency_cm-1": 268, "symmetry": "Ag", "relative_intensity": null, "raman_active": true, "kinetic_energy": "S 97%"}, {"frequency_cm-1": 284, "symmetry": "B2u (∥ b)", "relative_intensity": 5, "raman_active": false, "kinetic_energy": "S 32%, Zr 30%, Mg 25%", "motion": "stretches Zr–S"}, {"frequency_cm-1": 285, "symmetry": "B1u (∥ c)", "relative_intensity": 6, "raman_active": false, "kinetic_energy": "S 43%, Zr 32%, Mg 20%", "motion": "stretches Zr–S"}, {"frequency_cm-1": 301, "symmetry": "B3g", "relative_intensity": null, "raman_active": true, "kinetic_energy": "S 82%, Mg 18%", "motion": "stretches Zr–S"}, {"frequency_cm-1": 304, "symmetry": "B3u (∥ a)", "relative_intensity": 43, "raman_active": false, "kinetic_energy": "S 71%, Zr 16%", "motion": "stretches Zr–S and Mg–S"}, {"frequency_cm-1": 315, "symmetry": "B2g", "relative_intensity": null, "raman_active": true, "kinetic_energy": "S 68%, Mg 32%", "motion": "stretches Mg–S"}, {"frequency_cm-1": 324, "symmetry": "B1u (∥ c)", "relative_intensity": 26, "raman_active": false, "kinetic_energy": "S 64%, Mg 32%", "motion": "stretches Mg–S"}, {"frequency_cm-1": 340, "symmetry": "Ag", "relative_intensity": null, "raman_active": true, "kinetic_energy": "S 61%, Mg 39%", "motion": "stretches Mg–S"}, {"frequency_cm-1": 346, "symmetry": "B1u (∥ c)", "relative_intensity": 15, "raman_active": false, "kinetic_energy": "S 84%", "motion": "stretches Zr–S and Mg–S"}, {"frequency_cm-1": 350, "symmetry": "B2u (∥ b)", "relative_intensity": 22, "raman_active": false, "kinetic_energy": "S 53%, Mg 46%", "motion": "stretches Mg–S"}, {"frequency_cm-1": 365, "symmetry": "Ag", "relative_intensity": null, "raman_active": true, "kinetic_energy": "S 100%", "motion": "stretches Zr–S and Mg–S"}, {"frequency_cm-1": 371, "symmetry": "B3g", "relative_intensity": null, "raman_active": true, "kinetic_energy": "S 62%, Mg 38%", "motion": "stretches Mg–S"}]}, "structure": {"cell": {"a": 7.448, "b": 7.539, "c": 10.75}, "sites": [["Mg", "4e", 0, 0.25, 0.6403], ["Mn", "4c", 0.25, 0.25, 0.25], ["Zr", "4a", 0, 0, 0], ["S", "8h", 0, 0.0202, 0.2374], ["S", "8i", 0.2377, 0.25, 0.0019]], "relaxed_in": "r²SCAN", "starting_structure": "a calculated one from the Alexandria database"}, "ground_state": {"method": "r²SCAN", "program": "dft", "energy_above_hull_meV_per_atom": 45, "magnetic_order": "antiferromagnetic"}, "notes_on_the_results": {"notes": ["In r²SCAN the gap is under 0.3 eV, so the crystal was relaxed again in r²SCAN+U, with a U of 1.7 eV on Mn. These results are for that crystal, and the structure that is given is the one from which it began. The new cell is 0.7% larger, and its gap on the k-mesh is 0.59 eV. HSE06 gave no electronic permittivity. The response to a field didn't converge with the k-points of our usual mesh, and no finer one was run. So PBEsol stood in for HSE06, with a U of 3.9 eV on Mn. In our tests PBEsol+U's value was 8 to 34% above HSE06's in seven magnets, and 81% in one with a narrow gap, so it doesn't compare well with another crystal's in HSE06.", "The Born charges, as means over directions and each element's atoms, are 2.47 for Mg, 2.31 for Mn, 5.18 for Zr and −2.49 for S. A line's dipole needn't follow from the mean Born charges, since their principal values run from 1.27 to 3.54 for Mn, from 3.16 to 7.38 for Zr and from −3.43 to −1.66 for S.", "The remaining notes are on the crystal's structure and ground state.", "Calculated moments can open a gap as narrow as this crystal's in one that is really a metal, as r²SCAN's do in TaSe₂, though a real gap may also be wider."]}, "run_times": {"this_property": ["r²SCAN+U single point, 3 runs (28 atoms, spin-polarised): from 9 s (3×3×3 k-mesh) to 42 s (72 k-points) on 16 vCPUs, summing to 71 s.", "r²SCAN+U relaxation (28 atoms, 36 k-points, spin-polarised, 5 steps): 27 s on 16 vCPUs (Intel Xeon).", "r²SCAN+U single point with band energies, 2 runs (28 atoms, 72 k-points, spin-polarised): 29 s (bands at 4 k-points) and 88 s (bands at 72 k-points) on 16 vCPUs (Intel Xeon).", "r²SCAN+U finite-difference Γ-point phonons with their ground state (28 atoms, 72 k-points, spin-polarised): 20 min on 16 vCPUs (Intel Xeon).", "r²SCAN+U single point with Berry-phase polarisation, 16 runs (28 atoms, 100 k-points, spin-polarised): 37 s to 2.2 min each on 16 vCPUs (Intel Xeon), summing to 21 min.", "HSE06 single point (28 atoms, 18 k-points, spin-polarised): 84 s on 16 vCPUs (Intel Xeon).", "HSE06 DFPT permittivity and Born charges with their ground state (28 atoms, 18 k-points, spin-polarised): 59 min on 32 vCPUs (Intel Xeon).", "PBEsol+U single point, 2 runs (28 atoms, 3×3×3 k-mesh, spin-polarised): 28 to 29 s each on 4 vCPUs (Intel Xeon).", "PBEsol+U single point (28 atoms, 72 k-points, spin-polarised): 31 s on 16 vCPUs (Intel Xeon).", "PBEsol+U search for the lowest filling of the orbitals (28 atoms, 4 k-points, spin-polarised, light settings): 22 s on 4 vCPUs (Intel Xeon).", "PBEsol+U single point with band energies, 2 runs (28 atoms, 72 k-points, spin-polarised): 39 s (bands at 4 k-points) and 72 s (bands at 72 k-points) on 16 vCPUs (Intel Xeon).", "PBEsol+U DFPT permittivity and Born charges with their ground state (28 atoms, 72 k-points, further k-points of its own for the field's response, spin-polarised): 6.2 min on 16 vCPUs (Intel Xeon).", "Together these used 46 vCPU-hours."]}}